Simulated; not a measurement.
{"formula": "Ca3Au3Zn2", "space_group": "Cmcm", "property": "optical response and colour of a metal", "method": {"name": "r²SCAN", "program": "dft", "known_error": "In our tests on 21 metals, its reflectance near 633 nm missed the measured one by 4 percentage points in the median, but by 19 to 28 in copper, TiN and AuAl₂, and in an earlier test by 38 in VN."}, "notes": ["The spectrum is that of independent particles, without local fields or spin–orbit coupling. The free electrons' damping isn't calculated, but taken as 0.1 eV. The transitions between bands are smeared by 0.1 eV, and their lifetimes, which would smooth peaks and dips, are left out.", "A reflectance is a flat surface's at normal incidence, and the colour is that of its mirror reflection in daylight. They and ε are means over polarisations. The film is free-standing and has that mean ε, and the sunlight is AM1.5G. The sphere is far smaller than the wavelength, and a value for a range is a mean over photon energy.", "r²SCAN puts the filled d bands of Au too high, so any transitions from them begin too low, in a true metal by some tenths of an eV.", "The lowest plasmon is taken as the first energy at which ε₁ rises through zero with an ε₂ under 2, or under 5 if that zero is sharp. The strongest peak of energy loss can lie far higher."], "structure": {"cell": {"a": 4.417, "b": 10.871, "c": 14.955}, "sites": [["Ca", "4c", 0, 0.1306, 0.25], ["Ca", "8f", 0, 0.4167, 0.1061], ["Au", "4c", 0, 0.8369, 0.25], ["Au", "8f", 0, 0.1172, 0.0431], ["Zn", "8f", 0, 0.2841, 0.5967]], "relaxed_in": "r²SCAN", "starting_structure": "a calculated one from the Alexandria database"}, "values": {"unscreened_plasma_energy_of_free_electrons_eV": 3.89, "least_unscreened_plasma_energy_over_polarisations_eV": 2.99, "polarisation_of_plasmon_and_onset": "along a", "lowest_plasmon_eV": 3.95, "interband_onset_eV": null, "width_of_clear_window_above_plasmon_eV": 0.0, "reflectance_percent": {"450 nm": 65, "550 nm": 65, "633 nm": 69, "650 nm": 70}, "permittivity_at_633_nm": {"ε1": -12, "ε2": 13}, "interband_ε2": {"0.5 eV": 93, "0.75 eV": 51, "1 eV": 37, "1.25 eV": 27, "1.5 eV": 25, "2 eV": 12, "3 eV": 4.9, "5 eV": 5.0}, "plasmonic_quality_−ε1/ε2_at_633_nm": 0.91, "colour_CIELAB": {"L*": 85, "a*": 2, "b*": 1, "C*": 3}, "sunlight_absorbed_by_an_opaque_piece_percent": 30, "daylight_through_a_10_nm_film_percent": 34, "width_of_hyperbolic_range_eV": 0.0, "absorption_of_a_small_sphere_in_water_um2_per_um3": {"400 to 700 nm": 28, "700 to 1350 nm": 4.3}, "mean_interband_ε2_from_800_to_2500_nm": 42}, "ground_state": {"method": "r²SCAN", "program": "dft", "energy_above_hull_meV_per_atom": 18, "magnetic_order": "none"}, "notes_on_the_results": {"notes": ["The free electrons' plasma energy is 3.89 eV (4.6 along a, 3.0 along b and 4.0 along c). The plasmon is given for light polarised along a, where the crystal conducts best. With the transitions between bands, the lowest plasmon lies at 3.95 eV, where that polarisation's ε₁ rises through zero and ε₂, with the free electrons' part, is 2.0. With such a loss a zero counts only if its width is under a fifth of its energy, and this one's width is 0.75 eV. By axis, the lowest plasmons are: 3.95 eV along a, none under 8 eV (a zero at 4.33 eV is too damped) along b and none under 8 eV (a zero at 4.18 eV is too damped) along c.", "Up to 8 eV, the mean ε₂ of the transitions between bands has a local peak of 5.4 at 5.4 eV. For light polarised along a, the ε₂ of the transitions between bands is already over 1 at 0.3 eV, the lowest energy that is looked at, so no onset is given. It is over 1 at the plasmon, so no clear window, in which it would stay under 1, opens there.", "At 633 nm, depending on the polarisation, it reflects 72% along a, 65% along b and 70% along c, a contrast of 7 points.", "Between 0.5 and 5 eV, a small sphere of it in water absorbs with its most prominent peak at 3.72 eV, where its cross-section for each volume is 107 μm² per μm³ and ε is −2.7 + 3.0i for the polarisation that absorbs most. The sphere's plasmon needs ε₁ near −3.5 and a small ε₂.", "From 3.96 eV to 4.33 eV, ε₁ is negative for one polarisation and positive for another, and that is the widest of several such stretches. But to count as hyperbolic it has to be larger in size than ε₂ in both, and no such range is 0.05 eV wide. Within that stretch it comes nearest at 4.06 eV, where ε is 0.68 + 2.0i along a, −1.1 + 3.1i along b and −0.51 + 2.5i along c."]}, "run_times": {"this_property": ["r²SCAN single point with independent-particle optics (16 atoms, 160 k-points, 40-point k-mesh for the optics, 245 bands, k·p interpolation between the k-points): 5.6 min on 4 vCPUs (Intel Xeon)."]}}